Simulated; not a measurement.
{"formula": "BaSnF6", "space_group": "R-3", "property": "Seebeck coefficient against doping and temperature", "of": {"carriers": "holes"}, "method": {"name": "Boltzmann equation at a constant relaxation time, on r²SCAN's bands with spin–orbit coupling", "program": "The DFT code and BoltzTraP2 26.3.1"}, "notes": ["BoltzTraP2 interpolated the bands from 180 k-points that symmetry leaves distinct, and misses further points near the edges by about 1 meV.", "Each mass is that of one parabolic band with as many holes and the same conductivity or Seebeck coefficient.", "The values without an axis are for grains of all orientations side by side.", "While one sign of carrier conducts, the coefficient depends on how the relaxation time changes with energy, and not on its length. The second set of values has scattering in proportion to the density of states, which in doped crystals missed measurements by more, nearly always falling short, and sometimes had the wrong sign.", "Doping only moves the Fermi level in the static crystal's bands, which is crude at 10²¹ per cm³. Phonon drag and polarons are left out, and whether the crystal can be so doped or so heated isn't calculated.", "The remaining notes are on the crystal's structure and ground state.", "The gap of a halide in r²SCAN is typically 25 to 35% too narrow, by our tests."], "caution": "Some of these results are doubtful; see the notes after them.", "structure": {"cell": {"a": 7.407, "c": 7.383}, "sites": [["Ba", "3a", 0, 0, 0], ["Sn", "3b", 0, 0, 0.5], ["F", "18f", 0.0669, 0.2346, 0.6657]], "relaxed_in": "r²SCAN", "starting_structure": "a calculated one from the Materials Project"}, "values": {"net_doping_per_cm3": [1e+18, 1e+19, 1e+20, 1e+21], "seebeck_coefficient_microvolt_per_K": {"300 K": [881, 683, 484, 286], "600 K": [935, 737, 538, 340], "900 K": [959, 761, 562, 364]}, "seebeck_coefficient_with_scattering_by_density_of_states_microvolt_per_K": {"300 K": [867, 669, 470, 271], "600 K": [952, 753, 555, 358], "900 K": [984, 786, 587, 389]}, "seebeck_coefficient_by_axis_microvolt_per_K": {"a": {"300 K": [883, 685, 487, 288], "600 K": [939, 741, 543, 344], "900 K": [962, 764, 566, 367]}, "c": {"300 K": [871, 673, 474, 275], "600 K": [911, 713, 515, 316], "900 K": [940, 743, 544, 346]}}, "conductivity_over_relaxation_time_1e18_per_ohm_m_s": {"300 K": [0.0017, 0.017, 0.17, 1.6], "600 K": [0.0014, 0.014, 0.14, 1.4], "900 K": [0.0013, 0.013, 0.13, 1.3]}, "conductivity_over_relaxation_time_by_axis_1e18_per_ohm_m_s": {"a": {"300 K": [0.002, 0.02, 0.2, 2.0], "600 K": [0.0018, 0.018, 0.18, 1.8], "900 K": [0.0016, 0.016, 0.16, 1.6]}, "c": {"300 K": [0.00091, 0.0091, 0.091, 0.9], "600 K": [0.00069, 0.0069, 0.069, 0.68], "900 K": [0.00056, 0.0056, 0.056, 0.55]}}, "fermi_level_below_the_valence_band_top_eV": {"300 K": [-0.21, -0.15, -0.09, -0.03], "600 K": [-0.47, -0.35, -0.23, -0.11], "900 K": [-0.73, -0.55, -0.38, -0.19]}, "conductivity_mass_in_electron_masses": {"300 K": [17, 17, 17, 17], "600 K": [20, 20, 20, 20], "900 K": [22, 22, 22, 22]}, "seebeck_mass_in_electron_masses": {"300 K": [20, 20, 20, 20], "600 K": [15, 15, 15, 15], "900 K": [12, 12, 12, 12]}, "highest_power_factor_over_relaxation_time_1e10_W_per_m_K2_s": {"300 K": 13, "600 K": 16, "900 K": 17}, "doping_at_that_power_factor_per_cm3": {"300 K": 1e+21, "600 K": 1e+21, "900 K": 1e+21}, "seebeck_coefficient_at_that_power_factor_microvolt_per_K": {"300 K": 286, "600 K": 340, "900 K": 364}, "gap_of_these_bands_eV": 6.39}, "ground_state": {"method": "r²SCAN", "program": "dft", "energy_above_hull_meV_per_atom": 0, "magnetic_order": "none"}, "notes_on_the_results": {"notes": ["The holes are so heavy that they may hop rather than move in bands, which the calculation assumes.", "The bands have a gap of 6.39 eV, against a gap of 6.38 eV without spin–orbit coupling.", "Within 0.3 eV of their top, the valence bands have maxima at Γ (one valley), at a point near k = (0, 0, 0.75) (2 valleys, 0.06 eV lower), at a point near k = (0, 0, 0.86) (2 valleys, 0.11 eV lower) and at the zone-boundary point k = (0.5, 0.5, 0) (3 valleys, 0.28 eV lower). Here k is in the reciprocal axes of the conventional cell. Valleys with a barrier of under 15 meV between them count as one.", "The highest power factor is sought among the dopings of 10¹⁷ to 10²¹ per cm³ that give the coefficient the carriers' own sign, and leave the Fermi level within 0.5 eV of the gap. At 300, 600 and 900 K it is still rising at one of those limits."], "on_the_method": {"known_error": "In our only tests with gaps over 1 eV in r²SCAN, on three oxides and TiCoSb, whose gaps reach 2.2 eV, it fell short of all 14 measured coefficients, typically by a third."}}, "run_times": {"this_property": ["r²SCAN+SOC single point with band energies, 3 runs (8 atoms, 81 k-points): from 8 s (bands at 56 k-points) to 16 s (bands at 121 k-points) on 16 vCPUs (AMD EPYC), summing to 36 s.", "BoltzTraP2, band interpolation and Boltzmann transport (8 atoms, 12 bands, 180 irreducible k-points): 10 s on 4 vCPUs (Intel Xeon).", "BoltzTraP2, band interpolation and search for valleys (8 atoms, 12 bands, 180 irreducible k-points): 5 s on 4 vCPUs (Intel Xeon).", "Together these used 11 vCPU-minutes."]}}